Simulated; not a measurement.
{"formula": "C13H8BrN3O", "space_group": "P-1", "property": "orbital make-up of the electronic states", "method": {"name": "r²SCAN+rVV10, with Löwdin's projections of the states", "program": "our DFT code", "known_error": "In our tests on 61 crystals, our DFT code and VASP agreed within 0.05 eV on a centre and 1 point on a share nine times in ten, but another choice of orbitals often changes a share by 10 to 60% of itself, and typically moves a centre by 0.1 eV, or by 0.3 for an early metal's d and 0.7 for a metal's p."}, "notes": ["Our DFT code projects the states on free atoms' orbitals, made orthogonal by Löwdin's method, and our own script averages over energy, so counts and shares are approximate.", "A shell's centre is the mean energy of the middle 80% of its filled states, over all its element's atoms, and its marks are the means around their 10% and 90% points. Its count includes its share of the bonds, so a formally empty shell has one too.", "Energies are from the valence-band top, and states are counted down to −12 eV. A shell may have gaps between its marks, so its centre is a mean and needn't be a level. Weight in a distant band can pull a mark far out, and the centre too.", "The shares of the highest filled and the lowest empty state are means over any states that are degenerate with them. Those within 0.3 eV can differ, since a flatter band nearby can outweigh that state.", "The rest of the states lies in shells that aren't named, such as most elements' outer s, or in no orbital, as between the atoms.", "These states are calculated without spin–orbit coupling, which would split Br 4p.", "The remaining notes are on the crystal's structure and ground state.", "In a crystal of molecules, the gap in r²SCAN+rVV10 was typically 35 to 45% narrower than by G₀W₀ in our tests."], "caution": "Some of these results are doubtful; see the notes after them.", "values": {"filled_shells": {"C 2p": {"electrons_per_atom": 2.6, "centre_eV": -5.04, "lower_mark_eV": -9.7, "upper_mark_eV": -1.2}, "H 1s": {"electrons_per_atom": 0.7, "centre_eV": -6.42, "lower_mark_eV": -10.4, "upper_mark_eV": -3.3}, "O 2p": {"electrons_per_atom": 4.6, "centre_eV": -3.4, "lower_mark_eV": -6.8, "upper_mark_eV": -0.9}, "N 2p": {"electrons_per_atom": 3.6, "centre_eV": -4.59, "lower_mark_eV": -10.0, "upper_mark_eV": -1.2}, "Br 4p": {"electrons_per_atom": 4.8, "centre_eV": -3.37, "lower_mark_eV": -6.9, "upper_mark_eV": -0.7}}, "shares_within_0.3_eV_of_the_valence_band_top_percent": {"C 2p": 67, "N 2p": 13, "Br 4p": 13, "O 2p": 5, "the rest": 1}, "shares_within_0.3_eV_of_the_conduction_band_bottom_percent": {"C 2p": 67, "N 2p": 18, "O 2p": 10, "Br 4p": 1, "the rest": 4}, "shares_of_the_highest_filled_state_percent": {"C 2p": 71, "Br 4p": 13, "N 2p": 10, "O 2p": 4, "the rest": 1}, "shares_of_the_lowest_empty_state_percent": {"C 2p": 69, "N 2p": 17, "O 2p": 9, "the rest": 4}}, "structure": {"cell": {"a": 6.689, "b": 9.09, "c": 10.067, "alpha": 111.97, "beta": 93.15, "gamma": 98.72}, "sites": [["C", "2i", 0.036, 0.3146, 0.4261], ["C", "2i", 0.0459, 0.2746, 0.7817], ["C", "2i", 0.0422, 0.5876, 0.1887], ["C", "2i", 0.0657, 0.8704, 0.3215], ["C", "2i", 0.1021, 0.7339, 0.6969], ["C", "2i", 0.127, 0.1464, 0.1576], ["C", "2i", 0.233, 0.2725, 0.853], ["C", "2i", 0.2284, 0.2752, 0.4121], ["C", "2i", 0.2292, 0.5984, 0.2606], ["C", "2i", 0.2742, 0.1876, 0.2748], ["C", "2i", 0.3251, 0.7493, 0.3635], ["C", "2i", 0.3869, 0.2539, 0.9091], ["C", "2i", 0.3831, 0.3366, 0.5425], ["H", "2i", -0.0042, 0.3829, 0.5313], ["H", "2i", 0.0032, 0.9799, 0.3479], ["H", "2i", 0.0367, 0.5277, 0.8903], ["H", "2i", 0.1599, 0.0801, 0.0492], ["H", "2i", 0.2514, 0.7006, 0.6886], ["H", "2i", 0.3012, 0.4946, 0.2391], ["H", "2i", 0.4219, 0.1538, 0.2574], ["H", "2i", 0.4382, 0.1074, 0.4829], ["O", "2i", 0.4048, 0.4752, 0.6312], ["N", "2i", 0.0584, 0.8156, 0.8297], ["N", "2i", 0.2461, 0.8833, 0.391], ["N", "2i", 0.4961, 0.2254, 0.548], ["Br", "2i", 0.3934, 0.7814, 0.0055]], "relaxed_in": "r²SCAN+rVV10", "starting_structure": "a measured one from the Crystallography Open Database"}, "ground_state": {"method": "r²SCAN+rVV10", "program": "our DFT code", "energy_above_hull_meV_per_atom": 365, "magnetic_order": "none"}, "notes_on_the_results": {"notes": ["What a shell has below the lowest energy that is counted, as in the 2s bands of N, O and F, is left out, so its count can be short. That limit may run through a band here, so the marks and centres of H 1s may depend on it."]}, "run_times": {"this_property": ["Our DFT code, r²SCAN+rVV10 single point with density of states (52 atoms, 36 k-points, 378-point k-mesh for the density of states): 83 s on 16 vCPUs (AMD EPYC)."]}}